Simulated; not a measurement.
{"formula": "Rh6ZnIn5", "space_group": "Cmmm", "property": "optical response and colour of a metal", "method": {"name": "r²SCAN", "program": "dft", "known_error": "In our tests on 21 metals, its reflectance near 633 nm missed the measured one by 4 percentage points in the median, but by 19 to 28 in copper, TiN and AuAl₂, and in an earlier test by 38 in VN."}, "notes": ["The spectrum is that of independent particles, without local fields or spin–orbit coupling. The free electrons' damping isn't calculated, but taken as 0.1 eV. The transitions between bands are smeared by 0.1 eV, and their lifetimes, which would smooth peaks and dips, are left out.", "A reflectance is a flat surface's at normal incidence, and the colour is that of its mirror reflection in daylight. They and ε are means over polarisations. The film is free-standing and has that mean ε, and the sunlight is AM1.5G. The sphere is far smaller than the wavelength, and a value for a range is a mean over photon energy.", "The lowest plasmon is taken as the first energy at which ε₁ rises through zero with an ε₂ under 2, or under 5 if that zero is sharp. The strongest peak of energy loss can lie far higher. Over 8 eV ε₁ often grazes zero, so the plasmon can be many eV wide, and another zero could have counted. Its energy hasn't been tested against measurement."], "values": {"unscreened_plasma_energy_of_free_electrons_eV": 4.64, "least_unscreened_plasma_energy_over_polarisations_eV": 4.57, "polarisation_of_plasmon_and_onset": "none, as they are those of the mean ε", "lowest_plasmon_eV": 12.64, "interband_onset_eV": null, "reflectance_percent": {"450 nm": 45, "550 nm": 51, "633 nm": 53, "650 nm": 53}, "permittivity_at_633_nm": {"ε1": -0.06, "ε2": 19}, "interband_ε2": {"0.5 eV": 14, "0.75 eV": 22, "1 eV": 23, "1.25 eV": 21, "1.5 eV": 19, "2 eV": 18, "3 eV": 12, "5 eV": 8.8}, "plasmonic_quality_−ε1/ε2_at_633_nm": 0.0, "colour_CIELAB": {"L*": 77, "a*": 0, "b*": 5, "C*": 5}, "sunlight_absorbed_by_an_opaque_piece_percent": 46, "daylight_through_a_10_nm_film_percent": 28, "width_of_hyperbolic_range_eV": 0.0, "absorption_of_a_small_sphere_in_water_um2_per_um3": {"400 to 700 nm": 18, "700 to 1350 nm": 6.5}, "mean_interband_ε2_from_800_to_2500_nm": 20}, "structure": {"cell": {"a": 4.483, "b": 13.445, "c": 6.343}, "sites": [["Rh", "4k", 0, 0, 0.2459], ["Rh", "8n", 0, 0.3354, 0.2463], ["Zn", "2b", 0.5, 0, 0], ["In", "2c", 0.5, 0, 0.5], ["In", "4i", 0, 0.1644, 0], ["In", "4j", 0, 0.1673, 0.5]], "relaxed_in": "r²SCAN", "starting_structure": "a calculated one from the Alexandria database"}, "ground_state": {"method": "r²SCAN", "program": "dft", "energy_above_hull_meV_per_atom": 0, "magnetic_order": "none"}, "notes_on_the_results": {"notes": ["The free electrons' plasma energy is 4.64 eV (4.7 along a, 4.6 along b and 4.6 along c). The mean ε₁ first rises through zero at 1.30 eV, but with an ε₂ of 21 that is too damped to count as a plasmon. The lowest zero that is sharp, or has little loss, is the plasmon at 12.64 eV.", "Up to 8 eV, the mean ε₂ of the transitions between bands has local peaks of 23 at 0.9 eV, 11 at 5.2 eV and 11 at 7.0 eV. It is already over 1 at 0.3 eV, the lowest energy that is looked at, so no onset is given. A clear window, in which it stays under 1 just above the plasmon, is looked for only where the plasmon lies under 5 eV.", "Between 0.5 and 5 eV, a small sphere of it in water absorbs with its most prominent peak at 3.88 eV, where its cross-section for each volume is 49 μm² per μm³ and ε is 0.31 + 5.7i for the polarisation that absorbs most. The sphere's plasmon needs ε₁ near −3.5 and a small ε₂.", "From 3.68 eV to 3.78 eV, ε₁ is negative for one polarisation and positive for another, and that is the widest of several such stretches. But to count as hyperbolic it has to be larger in size than ε₂ in both, and no such range is 0.05 eV wide. Within that stretch it comes nearest at 3.72 eV, where ε is −0.18 + 6.5i along a, 0.21 + 6.3i along b and 0.05 + 6.6i along c."]}, "run_times": {"this_property": ["r²SCAN single point with independent-particle optics (12 atoms, 320 k-points, 80-point k-mesh for the optics, 180 bands, k·p interpolation between the k-points): 3.1 min on 4 vCPUs (AMD EPYC)."]}}